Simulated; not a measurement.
{"formula": "Sr(OH)Cl", "space_group": "P6_3mc", "property": "effective masses", "method": {"name": "r²SCAN without spin–orbit coupling or phonons, as the bare bands' conductivity masses, averaged over each edge's carriers at 300 K", "program": "The DFT code and BoltzTraP2 26.3.1", "known_error": "We have no test on bands as narrow as its holes', whose masses depend strongly on the functional, and whose real carriers often hop as small polarons, while in our tests the electrons' masses of 12 semiconductors were 8% off HSE06's."}, "notes": ["A carrier's mass is the harmonic mean over directions.", "The distance to the next band is the least at one k-point, among the states within 0.1 eV of the edge.", "The remaining notes are on the crystal's structure and ground state.", "The gap in r²SCAN is typically 20 to 30% too narrow, by our tests."], "caution": "Some of these results are doubtful; see the notes after them.", "structure": {"cell": {"a": 4.152, "c": 9.944}, "sites": [["Sr", "2b", "1/3", "2/3", 0], ["O", "2a", 0, 0, 0.066], ["H", "2a", 0, 0, 0.1631], ["Cl", "2b", "1/3", "2/3", 0.3124]], "relaxed_in": "r²SCAN", "starting_structure": "a calculated one from the Materials Project"}, "values": {"electron_mass_mₑ": 0.43, "electron_masses_by_direction_mₑ": {"in the ab plane": 0.42, "along c": 0.44}, "electron_density_of_states_mass_mₑ": 0.42, "effective_density_of_conduction_states_at_300_K_per_cm3": 6.9e+18, "conduction_bottom_at": "Γ", "distance_to_the_next_conduction_band_eV": 0.92, "hole_mass_mₑ": 10, "hole_masses_by_direction_mₑ": {"in the ab plane": 17, "along c": 5.7}, "hole_density_of_states_mass_mₑ": 35, "effective_density_of_valence_states_at_300_K_per_cm3": 5.2e+21, "valence_top_at": "H", "distance_to_the_next_valence_band_eV": 0.0}, "ground_state": {"method": "r²SCAN", "program": "dft", "energy_above_hull_meV_per_atom": 0, "magnetic_order": "none"}, "notes_on_the_results": {"notes": ["Two bands meet at the valence top.", "HSE06 puts the valence top at Γ, so the holes' masses may differ from these.", "The interpolation failed our checks on a uniform k-mesh of 500 points, so these masses are from one of 1,176, with any finer points near the band edges."]}, "run_times": {"this_property": ["r²SCAN single point with band energies, 5 runs (8 atoms, 108 k-points): from 6 s (bands at 1 k-point) to 22 s (bands at 187 k-points) on 4 vCPUs (AMD EPYC), summing to 65 s.", "r²SCAN single point with band energies, 7 runs (8 atoms, 108 k-points): from 7 s (bands at 320 k-points) to 12 s (bands at 733 k-points) on 16 vCPUs (AMD EPYC), summing to 68 s.", "BoltzTraP2, band interpolation and Boltzmann transport (8 atoms, 5 bands, 369 irreducible k-points): 7 s on 4 vCPUs (Intel Xeon).", "BoltzTraP2, band interpolation and Boltzmann transport (8 atoms, 5 bands, 1,991 irreducible k-points): 4.8 min on 32 vCPUs (AMD EPYC).", "Together these used 2.9 vCPU-hours."]}}